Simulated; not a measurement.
{"property": "XPS core-level shifts at a defect", "host": "β-Si₃N₄", "formula": "Si3N4", "space_group": "P6_3/m", "defect": "C on a site of N next to C on a site of Si", "symbol": "C_N–C_Si(+1)", "charge": 1, "series": ["Core-level shifts of C in β-Si₃N₄", "Core-level shifts of the host's atoms around a guest on a site of N next to C on a site of Si in β-Si₃N₄"], "method": "Every value is calculated by DFT, and not measured, in the plane-wave PAW program VASP 6.6.1. The cell has 168 sites, on a lattice from r²SCAN in our DFT code, with one mean-value k-point, a cutoff of 410 eV and the PAW files C, N and Si_GW. The start is the lowest state of this charge in an earlier search of many sites, shapes and spins, in r²SCAN and HSE06. Its relaxation is in the meta-GGA r²SCAN, as a closed shell. That state's bonds, charges and core levels are used to choose at most three atoms, within 5.5 Å of the defect. On that structure, r²SCAN, the screened hybrid HSE06 and the GGA PBEsol give each one's binding energy as the difference of two total energies (ΔSCF), without and with a whole core hole. Its electron leaves the cell, the valence electrons relax, and the atoms and the other core electrons are held. The hole has no spin, and there is no spin–orbit coupling. Such an energy holds a constant of the PAW file, so only its shift is given, from a reference in the same supercell. Our own code aligns each cell with the perfect one by its far atoms' core levels, and takes out the potential of a charged defect's images, as Kumagai and Oba's point charges (Phys. Rev. B 89, 195205) in the crystal's calculated static permittivity. Bader charges are from critic2, with the smooth valence density summed in the whole density's basins, so they can differ from all-electron ones. The warm-ups start from neutral atoms' density, which in a charged cell draws a harmless warning from VASP's mixer (BRMIX).", "definitions": "A positive shift is to a higher binding energy. It's that between two peaks of one sample, with one Fermi level, in the limit of few defects. A defect that moves the Fermi level also moves all the peaks together, which isn't counted. A charged defect's own potential is counted, with no screening by free carriers or by a nearby defect of the other sign. The initial-state part is from the Kohn–Sham core level in the ground state, and the screening part is the rest, which is negative where the electrons screen the hole better than at the reference. The final state is the one that an SCF with a closed shell reached, and there are no satellites, widths or intensities. Few atoms lie beside a dilute defect, so a shift doesn't show that its peak could be seen. A small v is a vacancy.", "lab_check": "This method missed its lab check, whose mark was a mean miss of 25%. On 36 shifts of a host's atom with one or two known bonds changed, r²SCAN's mean miss was 0.63 eV, or 56% of the measured shifts' mean size (59% in HSE06 and 52% in PBEsol). Of the 34 that were measured at 0.3 eV or more, it gave 33 the right sign and 1 almost no shift, but it gave the smaller shift of Si–H in silicon the wrong sign. All are lines of O, C, Si, Ge or As, so no metal's line was checked, and none was measured at a lone defect in a bulk crystal. They are of the same bond at a surface, at an interface or in a film, where its strain, screening and charge differ. Our shift was too large in 13 of the 14 where our defect was charged (mostly O–H), and too small in 15 of the 22 where it was neutral. On 6 shifts between two forms of a guest, mostly in heavily doped or implanted samples, r²SCAN's mean miss was 2.55 eV (89%), with every sign right. Most of that miss is from two shifts in SiO₂ between forms of opposite charge, which it made about 2.5 times too large.", "known_error": "In our tests in r²SCAN, a cell about twice as large moved 35 shifts at 16 charged defects by a mean 0.02 eV (1.5% of their mean size) and at most 0.08, and 12 shifts at 6 neutral ones by a mean 0.04 eV (6%) and at most 0.15, at a deep defect in silicon. A cutoff of 600 eV with harder PAW files for the light elements moved 20 shifts by a mean 0.01 eV (0.7%). Like atoms' core levels in the perfect cells differ by up to 0.04 eV, and mostly by under 0.01, so a shift of under 0.1 eV means little. Searching 61 defects again, with three times the random moves, found a lower state at 7 of their 183 stable charges (4%).", "notes": ["In our tests on a few gas molecules, the frozen core of this PAW file for Si made Si 2p shifts about 10% larger than all-electron ΔSCF's in PySCF with bonds to F or Cl, and about 20% with bonds to O."], "lines": [{"line": "C 1s", "atom": "C1", "which": "the defect's own C", "neighbours_in_r²SCAN": "1 C at 1.68 Å, 1 N at 1.82 Å and 2 Si at 1.93 Å", "Bader_charge_in_r²SCAN_e": -1.11, "against": "the line of C_Si(0) in the same crystal", "shift_eV": {"r²SCAN": -3.73, "HSE06": -3.64, "PBEsol": -3.54}, "agreement_between_methods": "The three methods agree on the sign. They span 0.19 eV, or 5% of their mean size.", "parts_in_r²SCAN_eV": {"initial_state": -3.16, "screening": -0.57}, "alignment_and_images_included_in_r²SCAN_eV": 0.43, "reference_sites_in_r²SCAN": [{"neighbours": "4 N at 1.52 to 1.54 Å", "Bader_charge_e": 1.2}]}, {"line": "C 1s", "atom": "C2", "which": "the defect's own C", "neighbours_in_r²SCAN": "3 N at 1.50 to 1.55 Å and 1 C at 1.68 Å", "Bader_charge_in_r²SCAN_e": 0.96, "against": "the line of C_Si(0) in the same crystal", "shift_eV": {"r²SCAN": -0.2, "HSE06": -0.2, "PBEsol": -0.17}, "agreement_between_methods": "The three methods agree on the sign. They span 0.03 eV, or 16% of their mean size.", "parts_in_r²SCAN_eV": {"initial_state": -0.07, "screening": -0.13}, "alignment_and_images_included_in_r²SCAN_eV": 0.43, "reference_sites_in_r²SCAN": [{"neighbours": "4 N at 1.52 to 1.54 Å", "Bader_charge_e": 1.2}]}, {"line": "Si 2p", "atom": "Si7", "which": "the Si whose bonds the defect changes most, or one of several such, which is on or near a site of its own, 1.9 Å from the nearest part of the defect", "neighbours_in_r²SCAN": "3 N at 1.72 to 1.74 Å and 1 C at 1.93 Å", "Bader_charge_in_r²SCAN_e": 3.0, "against": "the line of Si in the perfect crystal", "shift_eV": {"r²SCAN": 0.29, "HSE06": 0.32, "PBEsol": 0.29}, "agreement_between_methods": "The three methods agree on the sign. They span 0.03 eV, or 10% of their mean size.", "parts_in_r²SCAN_eV": {"initial_state": 0.42, "screening": -0.13}, "alignment_and_images_included_in_r²SCAN_eV": 0.35, "reference_sites_in_r²SCAN": [{"neighbours": "4 N at 1.73 to 1.74 Å", "Bader_charge_e": 3.08}]}], "structure_in_r²SCAN": {"shape": "One C lies 0.52 Å from a 3-fold site of N, with 1 C at 1.68 Å, 1 N at 1.82 Å and 2 Si at 1.93 Å. One C lies on a 4-fold site of Si, with 3 N at 1.50 to 1.55 Å and 1 C at 1.68 Å. Those two atoms are 1.68 Å apart. The site of N that holds C is of kind 2 of 2, which has 3 Si at 1.73 Å in the perfect crystal.", "largest_force_eV_per_Å": 0.02, "triplet_above_the_closed_shell_at_this_structure_and_k_point_eV": 3.41, "nearest_and_most_shifted_atoms": {"columns": "atom, x, y and z (Å from the defect's middle), Bader charge (e), and initial-state shift (eV; C 1s, N 1s and Si 2p) from its own site in the perfect crystal, or for one of the defect's own atoms from its reference", "rows": ["C1 0.078 0.815 0.184 -1.11 -3.16", "C2 -0.078 -0.814 -0.184 +0.96 -0.07", "N3 -0.805 -1.354 1.006 -1.85 +1.13", "N4 1.349 -1.393 -0.271 -1.85 +1.06", "N5 -0.809 -1.137 -1.508 -1.80 +1.32", "N6 0.105 0.952 2.004 -1.90 +3.12", "Si7 1.756 1.656 -0.268 +3.00 +0.42", "Si8 -1.361 2.022 -0.263 +3.01 +0.39", "Si9 -0.085 -0.818 2.486 +3.06 +0.92", "N10 2.659 1.272 1.144 -2.31 +0.35", "N11 -1.382 3.031 1.136 -2.31 +0.40", "N12 -2.758 1.036 -0.303 -2.32 +0.25", "Si13 -0.083 -0.695 -3.080 +3.07 +0.60", "Si14 2.294 -1.874 1.138 +3.07 +0.45", "Si15 -2.295 -2.269 1.109 +3.08 +0.41", "N16 1.499 3.374 -0.307 -2.31 +0.50", "Si17 -1.341 2.059 2.529 +3.05 +0.96", "Si18 1.770 1.695 2.528 +3.05 +0.94", "N19 -0.902 -1.177 3.973 -2.30 +0.77"]}, "references": {"C_Si(0)": "One C lies on a 4-fold site of Si, with 4 N at 1.52 to 1.54 Å."}, "primitive_cell_Å": ["0.0000 0.0000 -2.9061", "3.8027 -6.5865 0.0000", "-7.6055 0.0000 0.0000"], "supercell_matrix": [[0, 2, 1], [0, 1, -1], [-4, -1, 0]], "nearest_image_Å": 13.2}, "run_times": ["r²SCAN relaxation in VASP, with core levels and a triplet's single point (168 atoms): 655 s on 16 vCPUs (AMD EPYC).", "r²SCAN relaxation of the perfect cell in VASP, with core levels and Bader charges (168 atoms): 447 s on 16 vCPUs (AMD EPYC).", "r²SCAN relaxation in VASP, with core levels, a triplet's single point and Bader charges (168 atoms): 821 s on 16 vCPUs (AMD EPYC).", "r²SCAN single point in VASP, and its Bader charges in critic2, 3 runs (168 atoms): 226 to 302 s each on 16 vCPUs (AMD EPYC, Intel Xeon).", "r²SCAN single points without a core hole and with each, in VASP, from a semilocal warm-up, 4 runs (168 atoms): 382 to 740 s each on 16 vCPUs (AMD EPYC).", "HSE06 single point without a core hole, in VASP, from a semilocal warm-up, 3 runs (168 atoms): 684 to 839 s each on 16 vCPUs (AMD EPYC, Intel Xeon).", "HSE06 single point with a core hole, in VASP, from a semilocal warm-up, 7 runs (168 atoms): 648 to 1,114 s each on 16 vCPUs (AMD EPYC, Intel Xeon).", "PBEsol single points without a core hole and with each, in VASP, from a semilocal warm-up, 4 runs (168 atoms): 148 to 413 s each on 16 vCPUs (AMD EPYC, Intel Xeon).", "PBEsol single point without a core hole, in VASP, from a semilocal warm-up (168 atoms): 168 s on 16 vCPUs (AMD EPYC)."]}